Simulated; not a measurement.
{"formula": "Cu3Si", "space_group": "Fm-3m", "property": "optical response and colour of a metal", "method": {"name": "r²SCAN", "program": "dft", "known_error": "In our tests on 21 metals, its reflectance near 633 nm missed the measured one by 4 percentage points in the median, but by 19 to 28 in copper, TiN and AuAl₂, and in an earlier test by 38 in VN."}, "notes": ["The spectrum is that of independent particles, without local fields or spin–orbit coupling. The free electrons' damping isn't calculated, but taken as 0.1 eV. The transitions between bands are smeared by 0.1 eV, and their lifetimes, which would smooth peaks and dips, are left out.", "A reflectance is a flat surface's at normal incidence, and the colour is that of its mirror reflection in daylight. They and ε are means over polarisations. The film is free-standing and has that mean ε, and the sunlight is AM1.5G. The sphere is far smaller than the wavelength, and a value for a range is a mean over photon energy. The dip is the lowest clear local minimum from 390 to 750 nm, and its place is only rough.", "r²SCAN puts the filled d bands of Cu too high, so any transitions from them begin too low, in a true metal by some tenths of an eV.", "The lowest plasmon is taken as the first energy at which ε₁ rises through zero with an ε₂ under 2, or under 5 if that zero is sharp. The strongest peak of energy loss can lie far higher."], "caution": "The crystal's structure or ground state is in some doubt; see the notes after the results.", "values": {"unscreened_plasma_energy_of_free_electrons_eV": 7.9, "lowest_plasmon_eV": 1.72, "interband_onset_eV": null, "width_of_clear_window_above_plasmon_eV": 0.0, "reflectance_percent": {"450 nm": 55, "550 nm": 48, "633 nm": 39, "650 nm": 35}, "permittivity_at_633_nm": {"ε1": 7.3, "ε2": 11}, "dip_in_reflectance": {"wavelength_nm": 710, "reflectance_percent": 20}, "interband_ε2": {"0.5 eV": 12, "0.75 eV": 2.9, "1 eV": 1.4, "1.25 eV": 0.92, "1.5 eV": 0.67, "2 eV": 12, "3 eV": 17, "5 eV": 7.0}, "colour_CIELAB": {"L*": 74, "a*": -5, "b*": -8, "C*": 10}, "sunlight_absorbed_by_an_opaque_piece_percent": 33, "daylight_through_a_10_nm_film_percent": 26, "absorption_of_a_small_sphere_in_water_um2_per_um3": {"400 to 700 nm": 13, "700 to 1350 nm": 11}, "mean_interband_ε2_from_800_to_2500_nm": 2.4}, "structure": {"cell": {"a": 5.718}, "sites": [["Cu", "4a", 0, 0, 0], ["Cu", "8c", 0.25, 0.25, 0.25], ["Si", "4b", 0.5, 0.5, 0.5]], "relaxed_in": "r²SCAN", "starting_structure": "a calculated one from the Alexandria database"}, "ground_state": {"method": "r²SCAN", "program": "dft", "energy_above_hull_meV_per_atom": 69, "magnetic_order": "none"}, "notes_on_the_results": {"notes": ["With the transitions between bands, the lowest plasmon lies at 1.72 eV, where the mean ε₁ rises through zero and ε₂, with the free electrons' part, is 3.0. With such a loss a zero counts only if its width is under a fifth of its energy, and this one's width is 0.11 eV, which depends on the assumed damping.", "Up to 8 eV, the mean ε₂ of the transitions between bands has a local peak of 22 at 2.5 eV. It is already over 1 at 0.3 eV, the lowest energy that is looked at, so no onset is given. But it falls under 1 higher up. Counting only energies below 5 eV, it stays there longest from 1.19 eV, and that stretch ends at 1.66 eV. It is over 1 at the plasmon, so no clear window, in which it would stay under 1, opens there.", "Between 0.5 and 5 eV, a small sphere of it in water absorbs with its most prominent peak at 1.65 eV, where its cross-section for each volume is 77 μm² per μm³ and ε is −3.8 + 2.3i. The sphere's plasmon needs ε₁ near −3.5 and a small ε₂.", "The remaining notes are on the crystal's structure and ground state.", "Another structure of this formula, one built by analogy in space group Pmmn, lies 57 meV per atom below the crystal."]}, "run_times": {"this_property": ["r²SCAN single point with independent-particle optics (4 atoms, 11×11×11 k-mesh, 47 bands, k·p interpolation between the k-points): 20 s on 4 vCPUs (AMD EPYC)."]}}